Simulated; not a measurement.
{"formula": "SrLa2HfO6", "space_group": "R3", "property": "spontaneous polarisation and its reversal", "method": {"name": "r²SCAN, by the Berry phase along a path from a relaxed non-polar structure, at 0 K", "program": "The DFT code, with our own scripts for that structure, the path, the branch and the barrier", "known_error": "In our tests on 22 ferroelectric phases, the polarisation at 0 K was typically 28% from the one measured at finite temperature and usually too high, by half or more in all five with barriers under 5 meV per atom. At worst it was 6.6 times the measured one in SrBi₂Ta₂O₉ and 3.5 times in Sn₂P₂S₆, or 1.9 and 2.3 times other published values, which we took up only after seeing those misses. No measurement tests the barrier or the field."}, "notes": ["The polarisation is the change from the reference, a non-polar structure halfway to the reversed crystal, on the one branch that the Berry phase follows over 6 points of a path from there to the crystal, which are interpolated and not relaxed. It is the charge that this route carries, and one that moves other atoms, or turns whole molecules, can give another size or the opposite sign.", "The reference was relaxed with its symmetry held, and is given with its own axes, origin and order of sites.", "The shifts of the crystal's sites run from the reference to the crystal, and are measured from the mean of the O atoms.", "The ideal field comes from the path's steepest slope of the energy against the polarisation, with the whole crystal turning over at once. Real crystals switch at far lower fields, by moving the walls between domains, if they don't break down first.", "Of three far references that were found, DFT was given only the two that a learned potential, PET-OMat, chose after relaxing each itself. No value here is the potential's.", "References were sought only in the crystal's primitive cell. An antipolar order that needs a larger cell wasn't tried, and could lie far lower, even below the crystal.", "The values leave out spin–orbit coupling.", "The remaining notes are on the crystal's structure and ground state.", "The gap in r²SCAN is typically 20 to 30% too narrow, by our tests."], "caution": "Some of these results are doubtful; see the notes after them.", "structure": {"cell": {"a": 6.019, "c": 15.192}, "sites": [["Sr", "3a", 0, 0, 0], ["La", "3a", 0, 0, 0.228], ["La", "3a", 0, 0, 0.7294], ["Hf", "3a", 0, 0, 0.5098], ["O", "9b", 0.0538, 0.3409, 0.1129], ["O", "9b", 0.0648, 0.6626, 0.2699]], "relaxed_in": "r²SCAN", "starting_structure": "a calculated one from the Alexandria database"}, "values": {"spontaneous_polarisation_μC_per_cm2": 62.3, "switching_barrier_upper_bound_meV_per_atom": 36.7, "polar_well_depth_upper_bound_meV_per_atom": 16.4, "ideal_switching_field_upper_bound_MV_per_cm": 22.3, "its_components_along_the_axes_μC_per_cm2": {"c": -62.3}, "quanta_between_branches_μC_per_cm2": {"c": 153}, "shifts_along_the_polarisation_Å": {"Sr": 0.38, "La1": 1.07, "La2": 0.33, "Hf": 0.23, "O1": -0.13, "O2": 0.13}, "reference_band_gap_eV": 4.62, "reference_energy_above_the_crystal_meV_per_atom": 16.4, "reference_structure": {"space_group": "R-3", "cell": {"a": 6.13, "c": 14.621}, "sites": [["Sr", "3a", 0, 0, 0], ["La", "6c", 0, 0, 0.2734], ["Hf", "3b", 0, 0, 0.5], ["O", "18f", 0.0189, 0.2805, 0.5869]]}}, "ground_state": {"method": "r²SCAN", "program": "dft", "energy_above_hull_meV_per_atom": 75, "magnetic_order": "none"}, "notes_on_the_results": {"notes": ["Those differ slightly, which adds to the error of any difference between the runs, and can by itself fail a check.", "The path has a hump, 48% of the way from the crystal to the reference. It may be far smaller or absent on a better path, and another route could be easier. Without the hump, the barrier would be the reference's own height.", "The path has a gap at every point that was calculated.", "Another reference, in space group R32, lies 350 meV per atom above the crystal. Its unrelaxed path's barrier is 350 meV per atom. By that route the polarisation would be 90.9 μC/cm² along +c, since other atoms end in other places, and so more or less charge is carried across the crystal.", "The search went on to far references, which take a large shear, or a shift of over 1.2 Å for some atom or 0.56 Å as a root mean square. Their paths' values are printed only for comparison, since a real crystal may well not switch by so long a route.", "A far one, in space group R32, lies 200 meV per atom above the crystal. Its unrelaxed path's barrier is 370 meV per atom, and it carries 62.3 μC/cm².", "A far one, in space group C2/m, lies 285 meV per atom above the crystal. Its unrelaxed path's barrier is 590 meV per atom, and it carries 90.9 μC/cm²."]}, "run_times": {"this_property": ["r²SCAN relaxation, 3 runs (10 atoms, 4×4×4 k-mesh): from 19 s (7 steps) to 27 s (11 steps) on 4 vCPUs (AMD EPYC), summing to 67 s.", "r²SCAN relaxation, 3 runs (10 atoms): from 10 s (4×4×4 k-mesh, 4 steps) to 17 s (60 k-points, 13 steps) on 16 vCPUs (AMD EPYC), summing to 41 s.", "r²SCAN single point, 3 runs (10 atoms): from 14 s (6×6×6 k-mesh) to 19 s (320 k-points) on 4 vCPUs (AMD EPYC), summing to 50 s.", "r²SCAN single point with band energies, 8 runs (10 atoms, 4×4×4 k-mesh): from 8 s (bands at 15 k-points) to 23 s (bands at 60 k-points) on 4 vCPUs (AMD EPYC), summing to 2.0 min.", "r²SCAN single point with band energies (10 atoms, 4×4×4 k-mesh, bands at 228 k-points): 14 s on 16 vCPUs (AMD EPYC).", "r²SCAN single point with Berry-phase polarisation, 23 runs (10 atoms): from 7 s (4×4×4 k-mesh) to 19 s (6×6×6 k-mesh) on 4 vCPUs (AMD EPYC), summing to 4.4 min.", "r²SCAN single point with Berry-phase polarisation, 9 runs (10 atoms, 6×6×6 k-mesh): 8 to 16 s each on 16 vCPUs (AMD EPYC), summing to 2.0 min.", "The learned potential PET-OMat, screening of polarisation-switching paths (10 atoms, 3 paths): 17 s on 4 vCPUs (Intel Xeon).", "r²SCAN single point with Berry-phase polarisation (10 atoms, 6×6×6 k-mesh): 21 s on 16 vCPUs (AMD EPYC).", "Together these used 87 vCPU-minutes."]}}